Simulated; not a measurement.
{"formula": "Ba2Ag2F7", "space_group": "C2/m", "property": "electric field gradients and quadrupole couplings", "method": {"name": "r²SCAN", "program": "dft", "known_error": "In our tests on 74 crystals, none a known magnet or with a U, 83 quadrupole couplings lay typically 10% from the measured ones, but small ones can be far off, and in four salts with nearly degenerate d orbitals Fe's Mössbauer splittings were mostly 1.6 to 3 times too large."}, "notes": ["The gradients are for atoms at rest. Vzz is the tensor's principal value of largest size. A coupling is the size of eQVzz/h, for the isotope's tabulated quadrupole moment Q (Stone, IAEA, INDC(NDS)-0833, 2021). A site's number counts its element's sites in the structure's order.", "The gradients are those of the magnetic state, whose order, uneven filling of the orbitals or slight distortion can give a site a gradient or an asymmetry that the structure's symmetry forbids. Where it makes a site's atoms differ, the largest is given. An NQR line leaves out the hyperfine field of that order, which would split it.", "The remaining notes are on the crystal's structure and ground state.", "r²SCAN can choose the wrong magnetic order, or give one to a crystal that really has none."], "caution": "The crystal's structure or ground state is in some doubt; see the notes after the results.", "structure": {"cell": {"a": 8.123, "b": 8.513, "c": 5.497, "beta": 97.59}, "sites": [["Ag", "4g", 0, 0.2642, 0], ["Ba", "4i", 0.2408, 0, 0.4201], ["F", "2a", 0, 0, 0], ["F", "4i", 0.4817, 0, 0.7593], ["F", "8j", 0.1722, 0.2224, 0.7292]], "relaxed_in": "r²SCAN", "starting_structure": "a calculated one from the Alexandria database"}, "values": {"sites": {"Ag": {"Vzz_1e21_V_per_m2": -3.19, "asymmetry": 0.17}, "Ba": {"Vzz_1e21_V_per_m2": 7.13, "asymmetry": 0.72, "Vzz_axis": "along a", "isotope": "137Ba", "quadrupole_coupling_size_MHz": 40.7, "highest_NQR_line_MHz": 22.0}, "F1": {"Vzz_1e21_V_per_m2": 14.1, "asymmetry": 0.29}, "F2": {"Vzz_1e21_V_per_m2": 2.62, "asymmetry": 0.51}, "F3": {"Vzz_1e21_V_per_m2": 6.52, "asymmetry": 0.34}}}, "ground_state": {"method": "r²SCAN", "program": "dft", "energy_above_hull_meV_per_atom": 106, "magnetic_order": "ferromagnetic", "kind_of_order_is_decided_in_this_method": false}, "notes_on_the_results": {"notes": ["The remaining notes are on the crystal's structure and ground state.", "The magnetic order is undecided, since the lowest states are too close to rank with confidence.", "The gap depends on the order: in r²SCAN and on the same k-points, another state, with opposed spins and no net moment, has a gap that is 0.05 eV wider.", "Without a U, the gap in r²SCAN of a compound with moments on an open d shell can be several times too narrow."]}, "run_times": {"this_property": ["r²SCAN single point with electric field gradients (11 atoms, 256 k-points, spin-polarised): 20 s on 16 vCPUs (AMD EPYC)."]}}